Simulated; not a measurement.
{"formula": "BiIn2IrO8", "space_group": "Cmmm", "property": "relaxed structure and formation energy", "method": {"name": "r²SCAN", "program": "dft", "known_error": "On oxides and halides in our tests, it missed measured formation enthalpies by 0.07 eV per atom and volumes by 1% on average. Its competing phases and elements may have used any of our builds. Put on one zero, their energies agreed within 0.13 meV per atom in nine of ten, but about one magnetic run in fifty ended in another state."}, "notes": ["A learned potential took the relaxation's first steps, and DFT finished it. No distortion of lower symmetry was looked for, except any that an order of spins or orbitals brings, so the crystal may be unstable against one.", "The values with spin–orbit coupling rest on a further run, with no atom moved and the spins started along c. All the others leave it out. In our tests on four compounds of Pb, formation energies lay 0.12 eV per atom below measured enthalpies on average without the coupling, and 0.03 below with it.", "The hull is built from a list of measured and predicted phases of these elements, in the same method. Most of those were relaxed by a learned potential and then loosely by DFT, which in a few left the potential's cell as it was.", "In our tests the cohesive energies of 22 transition metals missed by 0.4 eV per atom on average, and a compound carries its elements' errors in proportion.", "Without spin–orbit coupling, which lowers free atoms of Tl, Pb, Bi and Po, the cohesive energy is too high.", "A label such as O1 counts that element's sites, in the structure's order.", "Our list of phases has no other structure of this formula, so none was compared.", "Its gap is called direct or indirect in the zone of the magnetic cell, which is twice as large as the crystal's primitive cell and folds its bands.", "The magnetic orders were compared without spin–orbit coupling, which is strong on Ir, and can change which is lowest.", "r²SCAN can choose the wrong magnetic order, or give one to a crystal that really has none."], "caution": "Some of these results are doubtful; see the notes after them.", "values": {"formation_energy_eV_per_atom": -1.287, "energy_above_hull_meV_per_atom": 8, "cohesive_energy_eV_per_atom": 4.36, "band_gap_eV": 0.66, "gap_is_direct": false, "least_direct_gap_eV": 0.68, "density_g_per_cm3": 8.28, "volume_Å3_per_atom": 12.67, "magnetic_order": "antiferromagnetic", "kind_of_order_is_decided_in_this_method": true, "net_moment_μB_per_formula_unit": 0.0, "formation_energy_with_spin_orbit_eV_per_atom": -1.255, "band_gap_with_spin_orbit_eV": 0.64, "dimensions_of_bonding": 3, "is_polar": false, "nearest_neighbours_Å": {"Ir–O": 1.92, "Bi–O": 2.07, "In–O": 2.12}, "neighbours": {"Bi": "6 O (2 at 2.07 and 4 at 2.17 Å) [BiO₆ octahedron, angles 72 to 108°]", "In": "6 O (2 at 2.12, 2 at 2.15 and 2 at 2.19 Å) [InO₆ octahedron, angles 75 to 100°]", "Ir": "6 O (2 at 1.92 and 4 at 1.97 Å) [IrO₆ octahedron, angles 80 to 100°]", "O1": "1 Bi at 2.07 Å and 2 In at 2.12 Å", "O2": "1 Ir at 1.92 Å and 2 In at 2.15 Å", "O3": "1 Ir at 1.97 Å, 1 Bi at 2.17 Å and 1 In at 2.19 Å"}, "shortest_distances_of_other_pairs_Å": {"In–In": 3.18, "Bi–Ir": 3.27, "In–Ir": 3.72, "Bi–In": 3.76}, "lowest_mixture_of_other_formulas": [{"formula": "Bi3Ir3O11", "space_group": "Pn-3", "share_of_atoms": 0.472, "formation_energy_eV_per_atom": -1.102, "structure_is_from": "the Materials Project"}, {"formula": "In2O3", "space_group": "Ia-3", "share_of_atoms": 0.417, "formation_energy_eV_per_atom": -1.851, "structure_is_from": "the Materials Project"}, {"formula": "O2", "space_group": "C2/m", "share_of_atoms": 0.111, "formation_energy_eV_per_atom": -0.028, "structure_is_from": "the Materials Project"}], "energy_above_that_mixture_meV_per_atom": 8}, "structure": {"cell": {"a": 6.732, "b": 6.913, "c": 6.536}, "sites": [["Bi", "2a", 0, 0, 0], ["In", "4l", 0, 0.5, 0.2564], ["Ir", "2d", 0, 0, 0.5], ["O", "4g", 0.3078, 0, 0], ["O", "4h", 0.2855, 0, 0.5], ["O", "8n", 0, 0.1839, 0.2697]], "relaxed_in": "r²SCAN", "before_relaxation": {"source": "a calculated one from the Alexandria database", "space_group": "Cmmm", "cell": {"a": 6.836, "b": 7.049, "c": 6.622}, "sites": [["Bi", "2a", 0, 0, 0], ["In", "4l", 0, 0.5, 0.2565], ["Ir", "2d", 0, 0, 0.5], ["O", "4g", 0.3105, 0, 0], ["O", "4h", 0.2863, 0, 0.5], ["O", "8n", 0, 0.1833, 0.2735]]}}, "notes_on_the_results": {"notes": ["Through its 6 O, Bi shares edges with 2 Ir, and corners with 8 In. Through its 6 O, In shares edges with 2 In, and corners with 4 Bi and 4 Ir. Through its 6 O, Ir shares edges with 2 Bi, and corners with 8 In.", "The formation energy is relative to rhombohedral Bi, tetragonal In, fcc Ir and O₂ molecules.", "Spin–orbit coupling changes the gap by at most a third, and on average narrows the direct gaps by under a third of the least one, so the bands are taken not to be inverted by it.", "Without a U, the gap in r²SCAN of a compound with moments on an open d shell can be several times too narrow."]}, "run_times": {"relaxation_and_ground_state": ["The learned potential PET-MAD, first guess at the structure, which DFT may not use (12 atoms): 16 s on 4 vCPUs (AMD EPYC).", "r²SCAN single point, 9 runs: from 9 s (12 atoms, 72 k-points, light settings) to 23 s (12 atoms, 256 k-points, spin-polarised) on 4 vCPUs (AMD EPYC), summing to 2.2 min.", "r²SCAN single point, 3 runs (24 atoms, spin-polarised): from 8 s (48 k-points, light settings) to 21 s (120 k-points) on 16 vCPUs (AMD EPYC), summing to 37 s.", "r²SCAN relaxation (12 atoms, 108 k-points, spin-polarised, 6 steps): 13 s on 16 vCPUs (AMD EPYC).", "r²SCAN single point with band energies, 3 runs (24 atoms, spin-polarised): from 14 s (45 k-points, bands at 13 k-points) to 65 s (120 k-points, bands at 133 k-points) on 16 vCPUs (AMD EPYC), summing to 1.7 min.", "r²SCAN+SOC single point with band energies, 2 runs (24 atoms, 45 k-points): 2.7 min (bands at 13 k-points) and 17 min (with a search for the band edges over many further k-points) on 16 vCPUs (AMD EPYC).", "Together these used 6.1 vCPU-hours."]}}